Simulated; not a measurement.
{"formula": "NdPt2B", "space_group": "P6_222", "property": "plasma frequency and Fermi velocity", "method": {"name": "r²SCAN", "program": "Our DFT code and BoltzTraP2 26.3.1", "known_error": "In our tests on 28 metals, its plasma frequencies missed the measured ones by 13% in the median and were mostly too high, most of all in the magnets Fe and FeSn, at 1.7 and 2.6 times the measured."}, "notes": ["BoltzTraP2 interpolated the bands from 95 irreducible k-points. The sums over the Fermi surface are at 300 K, without spin–orbit coupling. The plasma frequency is Drude's, unscreened. All electrons are taken to have one mean free path λ, which isn't calculated. Correlations that make electrons heavier are left out.", "The remaining notes are on the crystal's structure and ground state.", "Nd is calculated as trivalent, with its 4f electrons held in the core, so their moment and levels are left out. Its PAW file is pslibrary's, regenerated with an added f projector that was set by agreement with VASP.", "The ground state's values with spin–orbit coupling are our DFT code's without it, plus the changes that VASP finds in r²SCAN, since our DFT code can't add it with our PAW files that hold 4f electrons in the core."], "structure": {"cell": {"a": 5.448, "c": 8.009}, "sites": [["Nd", "3c", 0.5, 0, 0], ["Pt", "6i", 0.154, 0.308, 0], ["B", "3d", 0.5, 0, 0.5]], "relaxed_in": "r²SCAN", "starting_structure": "a measured one from the Crystallography Open Database"}, "values": {"plasma_frequency_eV": 2.24, "rms_fermi_velocity_1e5_m_per_s": 3.57, "resistivity_times_mean_free_path_1e-16_ohm_m2": 39.7, "lowest_plasma_frequency_eV": 1.98, "highest_plasma_frequency_eV": 2.67, "resistivity_times_mean_free_path_along_best_axis_1e-16_ohm_m2": 26.9, "resistivity_times_mean_free_path_along_worst_axis_1e-16_ohm_m2": 52.0}, "ground_state": {"method": "r²SCAN", "program": "our DFT code", "energy_above_hull_meV_per_atom": 0, "magnetic_order_without_4f_moments": "none"}, "notes_on_the_results": {"notes": ["The plasma frequency is 1.98 eV in the ab plane and 2.67 along c, with a root mean square of 2.24. On their own k-mesh, these sums have 0.26 states per eV and atom at the Fermi level.", "The resistivity times λ is 52.0 × 10⁻¹⁶ Ω m² in the ab plane and 26.9 along c, with a harmonic mean of 39.7."]}, "run_times": {"this_property": ["Our DFT code, r²SCAN single point with band energies (12 atoms, 245 k-points, bands at 48 k-points): 37 s on 4 vCPUs (AMD EPYC).", "Our DFT code, r²SCAN single point with band energies, 2 runs (12 atoms, 245 k-points): 10 s (bands at 95 k-points) and 27 s (bands at 320 k-points) on 16 vCPUs (AMD EPYC).", "BoltzTraP2, band interpolation and Boltzmann transport, 2 runs (12 atoms, 6 bands): 3 s (48 irreducible k-points) and 3 s (95 irreducible k-points) on 4 vCPUs (Intel Xeon).", "Together these used 13 vCPU-minutes."]}}